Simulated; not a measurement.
{"title": "H₂O breaking the Si–O back bond of (*O)₃SiF, on α-cristobalite SiO₂(101) with 4.9 single silanols per nm² (strained by -4%)", "sort": "cleavage of a back bond", "process": "chemical etching, by neutral molecules or atoms in a vacuum, with no ions, light or solvent", "equation": "(*O)₃SiF + H₂O(g) → (*O)₂SiF(OH) + *OH", "notation": "A star marks an atom that is bound to the rest of the solid, a dot a dangling bond, and (g) one molecule or atom in the gas.", "surface": "α-cristobalite SiO₂(101) with 4.9 single silanols per nm². The slab was compressed by 4% along both directions of its plane, and its held atoms kept their heights. On the reacting Si atom, F took the place of OH.", "molecules": ["H₂O, water"], "series": [{"series": "A molecule breaks one of a surface atom's bonds (the proton's relay: none; the surface: α-cristobalite SiO₂(101) with 4.9 single silanols per nm²; the site: 1; the bond: to *O (a back bond); the atom's end groups: F; the atom's bonds to the solid: 3; the strain, in %: -4)", "what_changes": "the etchant", "here": "H₂O"}, {"series": "A molecule breaks one of a surface atom's bonds (the etchant: H₂O; the proton's relay: none; the surface: α-cristobalite SiO₂(101) with 4.9 single silanols per nm²; the site: 1; the bond: to *O (a back bond); the atom's end groups: F; the atom's bonds to the solid: 3)", "what_changes": "the strain, in %", "here": "-4"}], "method": {"slab": "The slab was cut from the bulk crystal, with two sheets of tetrahedra. Its lowest layers are held at the bulk's places, and their cut bonds are capped with H. Its top was annealed with the learned potential PET-MAD-S 1.6, and r²SCAN+rVV10 then chose among several forms. For this record DFT relaxed all but the 40 held atoms of the slab's 111 (Si₃₂H₁₅O₆₃F), in a periodic cell of 12.34 by 12.34 Å at 99° (1.50 nm²) that is 25 Å high. The cell's sides and the held atoms' places were set beforehand, with our DFT code, another plane-wave PAW code.", "dft": "Plane-wave PAW DFT in VASP 6.6.1, with a cutoff of 500 eV, the Γ point alone, Gaussian smearing of 0.01 eV and a dipole correction. Each gas is one molecule in a box, at the same cutoff. The PAW datasets are VASP's F_GW_new, H_GW, O_GW_new and Si, whose projectors are applied in real space on slabs. Structures were converged on r²SCAN+rVV10's own forces, to 0.03 eV/Å unless a doubt says otherwise, by our optimiser, in which a learned potential only chooses the next point. Each energy is then a single point from a fresh start, with its total moment held at a whole number. Where a closed shell on a slab had orbitals that polarise easily, or a narrow gap, a start with opposed moments was tried too, and a triplet if that won, if the gap was narrow or, in r²SCAN+rVV10, if one atom had filled and empty levels close together. A molecule with a small gap was tried at other total moments. Other methods began from r²SCAN+rVV10's moments, and on a slab kept an open shell's total. The lowest state is given, and that search can miss a lower one. The values in HSE06-D3(BJ), rev-vdW-DF2 and RPBE are such single points on r²SCAN+rVV10's structures, and not those methods' own minima or saddles. RPBE has no dispersion term, so can put a state that dispersion binds, as it does a large adsorbed molecule, far too high. Short launches in RPBE start each run, seed its spins, and print the charges of r²SCAN+rVV10's orbitals, which they then hold still. Their energies and forces, of which VASP can warn, aren't used. HSE06's exact exchange is on VASP's coarser grid (PRECFOCK = Fast), which by an estimate puts about 1% of such cases off by 0.02 to 0.05 eV, or over 10% of a small value.", "search": "Paths were searched with the potential PET-MAD (PET-MAD-S 1.6, learned from r²SCAN without spin), with D3(BJ) added. From 3 choices of reacting atoms it relaxed 160 poses with the bonds half made, tried to climb from 10 of them to saddles, and drove the bonds from 16 other starts, and found 26 paths, repeats included. 5 of the lowest paths were then tried in DFT. The record gives one that runs downhill from the gas if there is one, and otherwise the lowest, preferring those without side reactions. Each saddle has a negative curvature in DFT, and was followed down on both sides. A lower path, or another reaction altogether, may exist. Any barrier between the gas and the path's start wasn't searched for in DFT. Beside those counts, a second search from 30 new starts, with another learned potential, offered DFT two further paths. The path that is given came from it. The lowest product was also sought by a second search, from new starts.", "clusters": "A value “on a cluster” is the slab's in HSE06-D3(BJ), plus the named method's less HSE06-D3(BJ)'s on H7FO4Si2, which is cut from each structure around the reacting atoms, with H on its 5 cut bonds. A gas is its own cluster. Those runs are PySCF's, all-electron and scalar-relativistic (X2C), with density fitting and no counterpoise correction. The functionals are in x2c-TZVPPall with added diffuse functions, and the VV10 and rVV10 terms are evaluated on densities that were converged without them. CCSD(T) is on restricted Hartree–Fock orbitals in x2c-TZVPPall, with a frozen core, and without the empty natural orbitals that MP2 and HSE06 hardly fill. MP2 adds those orbitals and the step to x2c-QZVPPall with diffuse functions, without extrapolating. Whatever the cluster leaves out, such as most of a molecule's binding by dispersion, stays the hybrid's. As a test of the cut, the change from r²SCAN+rVV10 to HSE06-D3(BJ) in the barrier differs by 0.01 eV between cluster and slab, or 0% of that value. In six steps of deposition, ωB97M-V's values on a cluster lay a mean 0.07 eV (6%) from its values on the whole slab in our DFT code, mostly binding more, and 0.19 eV (25%) for one adsorption.", "zero_point_terms": "They are harmonic, from the vibrations of 9 atoms at and around the reacting bonds, with all the others held. DFT's are from central differences of 0.03 Å, which soften the turning of an X–H, so that a free H₂'s or HF's reads up to about 200i cm⁻¹. "}, "known_errors": ["Where 17 saddles from the same search were set against experiments, mostly for small molecules on silicon and metals, r²SCAN+rVV10's energy from the gas was off by 0.38 eV on average (70% of their mean size), and too low in 16. Against seven measured activation energies of eliminations from silanes, halodisilanes and germanes in the gas, r²SCAN+rVV10 with zero-point terms was off by 0.18 eV on average (8%), and missed our mark on the changes between like reactions (0.28 eV off, or about 100% of their mean size). On those molecules ωB97M-V (7%) and CCSD(T) (5%) met our marks. The highest step of one atom's removal didn't predict the measured activation energies of eight whole etches of Si and SiO₂, and missed our mark. Three of those, all by halogens or their atoms, had a stage for which no path to a stable product was found, and the other five were off by 0.8 eV on average (about 80%). These checks, and any counts of repeated searches, are from calculations in our DFT code, another code. The quickest 26 of 28 steps that were searched afresh in both codes had the same sort of outcome, though in one a search found only a part of the path. Their r²SCAN+rVV10 barriers and other energies differed by a mean 0.018 eV (under 2%), and by at most 0.05 eV but for two reaction energies (0.13 and 0.28 eV), whose searches probably found different products. The other 2 weren't compared.", "In a random 44 steps with a whole barrier, a harder search from another seed moved that by a mean 0.04 eV (3%), and lowered no highest saddle by over 0.05 eV, but in two it found only a barrier 0.3 or 0.5 eV (5 or 48%) higher. Of eight with a partial or stray path, it lowered one by 1.05 eV (75% of those barriers' mean). Of 11 with no barrier, it gave a saddle in one. ", "Energies are electronic ones, extrapolated to no smearing, with no zero-point, thermal or entropy terms and no spin–orbit coupling. They hold for this slab and coverage, and the slab's size wasn't varied for this case."], "reacting_bonds": {"mechanism_searched": "The reacting Si atom gains OH, and the O atom from which it parts gains H.", "site_and_mechanism": "directly", "bonds_to_form": ["Si81–O112", "O57–H113"], "bonds_to_break": ["O112–H113", "Si81–O57"]}, "outcome": "One saddle was found on the path.", "values": [{"quantity": "barrier", "definition": "The energy of the saddle less that of the path's start.", "eV": {"r²SCAN+rVV10": 1.8, "CCSD(T) on a cluster": 2.07, "HSE06-D3(BJ)": 1.91, "rev-vdW-DF2": 1.72, "RPBE": 2.06, "ωB97M-V on a cluster": 1.94}, "agreement": "The slab's 3 methods with dispersion span 0.19 eV, or 11% of r²SCAN+rVV10's value.", "zero_point_term_to_add_eV": {"r²SCAN+rVV10": -0.09}}, {"quantity": "saddle's energy from the gas", "definition": "The energy of the saddle less that of the reactants apart. It's negative where the saddle lies below the gas's level.", "eV": {"r²SCAN+rVV10": 1.09, "CCSD(T) on a cluster": 1.42, "HSE06-D3(BJ)": 1.25, "rev-vdW-DF2": 1.06, "RPBE": 1.7, "ωB97M-V on a cluster": 1.28}, "agreement": "The slab's 3 methods with dispersion agree on the sign, and span 0.19 eV, or 17% of r²SCAN+rVV10's value. RPBE, without dispersion, has the same sign as r²SCAN+rVV10.", "zero_point_term_to_add_eV": {"r²SCAN+rVV10": 0.0}}, {"quantity": "reverse barrier", "definition": "The energy of the saddle less that of the path's end.", "eV": {"r²SCAN+rVV10": 1.46, "CCSD(T) on a cluster": 1.61, "HSE06-D3(BJ)": 1.48, "rev-vdW-DF2": 1.37, "RPBE": 1.53, "ωB97M-V on a cluster": 1.55}, "agreement": "The slab's 3 methods with dispersion span 0.11 eV, or 8% of r²SCAN+rVV10's value.", "zero_point_term_to_add_eV": {"r²SCAN+rVV10": -0.07}}, {"quantity": "adsorption energy", "definition": "The energy of the path's start less that of the reactants apart. It's negative where the gas binds, before it reacts. Only places near the reacting sites were searched.", "eV": {"r²SCAN+rVV10": -0.71, "CCSD(T) on a cluster": -0.65, "HSE06-D3(BJ)": -0.66, "rev-vdW-DF2": -0.66, "RPBE": -0.36, "ωB97M-V on a cluster": -0.66}, "agreement": "The slab's 3 methods with dispersion agree on the sign, and span 0.05 eV, or 7% of r²SCAN+rVV10's value. RPBE, without dispersion, has the same sign as r²SCAN+rVV10.", "zero_point_term_to_add_eV": {"r²SCAN+rVV10": 0.1}}, {"quantity": "reaction energy", "definition": "The energy of the path's end less that of the reactants apart. It's negative where the step releases energy. The product is the minimum in which this path ends, and may not be the lowest.", "eV": {"r²SCAN+rVV10": -0.37, "CCSD(T) on a cluster": -0.19, "HSE06-D3(BJ)": -0.24, "rev-vdW-DF2": -0.31, "RPBE": 0.18, "ωB97M-V on a cluster": -0.27}, "agreement": "The slab's 3 methods with dispersion agree on the sign, and span 0.13 eV, or 35% of r²SCAN+rVV10's value. RPBE, without dispersion, has the opposite sign to r²SCAN+rVV10.", "zero_point_term_to_add_eV": {"r²SCAN+rVV10": 0.08}}], "rate_constants": {"about": "log₁₀ of rates in s⁻¹ over one saddle at one site, by harmonic transition-state theory. Each takes its method's energies, and r²SCAN+rVV10's quantum vibrations of the atoms that the zero-point terms cover, with those under 50 cm⁻¹ raised to that. The spread is that of the methods with dispersion. It isn't the whole error, since tunnelling, other paths, anharmonic motion and the other atoms' entropy are left out. None is given where a barrier is too low for the theory, or from a molecule that the method binds by under 3kT. They haven't been checked against measurements, and aren't rates of growth or etching.", "tables": [{"of": "From the gas over the saddle. It's for a free site and an ideal gas at 1 Torr, and holds while adsorbed molecules mostly desorb again. None is given where they would mostly fill the site.", "rates": [{"celsius": 25, "log10_per_second": {"r²SCAN+rVV10": null, "CCSD(T) on a cluster": -21.7, "HSE06-D3(BJ)": -18.9, "rev-vdW-DF2": -15.7, "RPBE": -26.6, "ωB97M-V on a cluster": -19.4}}, {"celsius": 250, "log10_per_second": {"r²SCAN+rVV10": -8.4, "CCSD(T) on a cluster": -11.6, "HSE06-D3(BJ)": -10.0, "rev-vdW-DF2": -8.2, "RPBE": -14.4, "ωB97M-V on a cluster": -10.3}, "spread_in_decades": 3.4}, {"celsius": 600, "log10_per_second": {"r²SCAN+rVV10": -4.2, "CCSD(T) on a cluster": -6.1, "HSE06-D3(BJ)": -5.1, "rev-vdW-DF2": -4.1, "RPBE": -7.8, "ωB97M-V on a cluster": -5.3}, "spread_in_decades": 2.0}]}, {"of": "From the path's start over the saddle. The molecule can desorb instead, so this doesn't rank gases by how readily they react.", "rates": [{"celsius": 25, "log10_per_second": {"r²SCAN+rVV10": -16.8, "CCSD(T) on a cluster": -21.4, "HSE06-D3(BJ)": -18.7, "rev-vdW-DF2": -15.5, "RPBE": -21.3, "ωB97M-V on a cluster": -19.2}, "spread_in_decades": 5.9}, {"celsius": 250, "log10_per_second": {"r²SCAN+rVV10": -4.5, "CCSD(T) on a cluster": -7.1, "HSE06-D3(BJ)": -5.6, "rev-vdW-DF2": -3.8, "RPBE": -7.1, "ωB97M-V on a cluster": -5.9}, "spread_in_decades": 3.3}, {"celsius": 600, "log10_per_second": {"r²SCAN+rVV10": 2.0, "CCSD(T) on a cluster": 0.4, "HSE06-D3(BJ)": 1.3, "rev-vdW-DF2": 2.4, "RPBE": 0.5, "ωB97M-V on a cluster": 1.2}, "spread_in_decades": 2.0}]}, {"of": "Backwards from the path's end over the saddle.", "rates": [{"celsius": 25, "log10_per_second": {"r²SCAN+rVV10": -11.1, "CCSD(T) on a cluster": -13.7, "HSE06-D3(BJ)": -11.5, "rev-vdW-DF2": -9.6, "RPBE": -12.2, "ωB97M-V on a cluster": -12.6}, "spread_in_decades": 4.1}, {"celsius": 250, "log10_per_second": {"r²SCAN+rVV10": -1.1, "CCSD(T) on a cluster": -2.5, "HSE06-D3(BJ)": -1.3, "rev-vdW-DF2": -0.2, "RPBE": -1.7, "ωB97M-V on a cluster": -2.0}, "spread_in_decades": 2.3}, {"celsius": 600, "log10_per_second": {"r²SCAN+rVV10": 4.2, "CCSD(T) on a cluster": 3.3, "HSE06-D3(BJ)": 4.1, "rev-vdW-DF2": 4.7, "RPBE": 3.8, "ωB97M-V on a cluster": 3.7}, "spread_in_decades": 1.4}]}]}, "notes": ["A separate search over sites and conformers found no product of this equation alone that lies more than 0.05 eV below this path's."], "states": {"about": "All of these are r²SCAN+rVV10's, unless a key names another method. An atom's number is its place in the cell, and a bonded neighbour is any atom within about 1.3 times the sum of the covalent radii, which at a saddle can be a mere contact. Energies count from the surface before the step, with any arriving gas far away. An imaginary wavenumber is from DFT's curvature along a direction that the optimiser's model gave, so its size is roughly a lower limit. Stiff vibrations are the harmonic ones above 1300 cm⁻¹, of the atoms around the reacting bonds alone. A slab's gap and edges are those of the whole thin slab at its k-points, surface states and underside included, so they aren't the material's own. Where a molecule has no bound empty level, its LUMO is a state of its box. The dipole is the whole cell's, and is positive where its positive end is on top. Bader's charges are from VASP's smooth valence density, in basins that critic2 found, and in tests lay up to 0.23 e from those of our DFT code (about 6% of Si's, and 10% of H's). ", "in_order": [{"state": "the surface before the step", "is": "a minimum", "lengths_Å": {"Si81–O57": 1.61}, "bonded_neighbours_Å": {"O57": "Si81 1.61, Si53 1.62", "Si81": "F111 1.58, O85 1.60, O78 1.61, O57 1.61"}, "bader_charges_e": {"O57": -1.63, "Si81": 3.26}, "gap_eV": {"r²SCAN+rVV10": 6.84, "HSE06-D3(BJ)": 7.91}, "band_edges_from_the_vacuum_eV": {"r²SCAN+rVV10": {"highest_filled": -8.29, "lowest_empty": -1.46}, "HSE06-D3(BJ)": {"highest_filled": -9.23, "lowest_empty": -1.33}}, "dipole_e_Å": -0.09, "angles_deg": {"Si81–O57–Si53": 134}}, {"state": "the arriving gas", "is": "a molecule of H₂O", "lengths_Å": {"O112–H113": 0.96}, "stiff_vibrations_per_cm": [1629, 3778, 3882], "bonded_neighbours_Å": {"O112": "H113 0.96, H114 0.96", "H113": "O112 0.96"}, "bader_charges_e": {"O112": -1.25, "H113": 0.62}, "homo_lumo_gap_eV": {"r²SCAN+rVV10": 7.19, "HSE06-D3(BJ)": 7.95}}, {"state": "the path's start", "is": "a minimum", "energy_eV": -0.71, "lengths_Å": {"Si81–O112": 4.14, "O57–H113": 4.07, "O112–H113": 0.97, "Si81–O57": 1.62}, "stiff_vibrations_per_cm": [1666, 3613, 3809], "bonded_neighbours_Å": {"O57": "Si81 1.62, Si53 1.62", "Si81": "F111 1.58, O85 1.60, O78 1.61, O57 1.62", "O112": "H114 0.96, H113 0.97", "H113": "O112 0.97"}, "bader_charges_e": {"O57": -1.63, "Si81": 3.26, "O112": -1.28, "H113": 0.66, "sum over the atoms from the gas": 0.04}, "gap_eV": {"r²SCAN+rVV10": 6.74, "HSE06-D3(BJ)": 7.87}, "dipole_e_Å": -0.08}, {"state": "the saddle", "is": "a saddle", "energy_eV": 1.09, "lengths_Å": {"Si81–O112": 1.8, "O57–H113": 1.32, "O112–H113": 1.13, "Si81–O57": 2.0}, "angles_deg": {"H113–O112–Si81": 83, "O57–Si81–O112": 72, "O112–H113–O57": 133, "Si81–O57–H113": 71}, "imaginary_wavenumber_per_cm": 734, "stiff_vibrations_per_cm": [1472, 1986, 3598], "bonded_neighbours_Å": {"O57": "Si53 1.62, Si81 2.00", "Si81": "O85 1.61, O78 1.61, O112 1.80, O57 2.00, F111 1.61", "O112": "H114 0.98, H113 1.13, Si81 1.80", "H113": "O112 1.13"}, "bader_charges_e": {"O57": -1.54, "Si81": 3.26, "O112": -1.4, "H113": 0.65, "sum over the atoms from the gas": -0.06}, "gap_eV": {"r²SCAN+rVV10": 6.79, "HSE06-D3(BJ)": 7.81}, "dipole_e_Å": -0.04}, {"state": "the path's end", "is": "a minimum", "energy_eV": -0.37, "lengths_Å": {"Si81–O112": 1.63, "O57–H113": 0.97, "O112–H113": 3.28, "Si81–O57": 2.91}, "stiff_vibrations_per_cm": [3727, 3736], "bonded_neighbours_Å": {"O57": "H113 0.97, Si53 1.62", "Si81": "F111 1.58, O85 1.60, O78 1.61, O112 1.63", "O112": "H114 0.97, Si81 1.63", "H113": "O57 0.97"}, "bader_charges_e": {"O57": -1.49, "Si81": 3.26, "O112": -1.47, "H113": 0.68, "sum over the atoms from the gas": -0.11}, "gap_eV": {"r²SCAN+rVV10": 6.92, "HSE06-D3(BJ)": 8.02}, "dipole_e_Å": -0.3}]}, "structures": {"about": "Positions in Å of the reacting groups and the atoms that hold them, with the vacuum along +z. The minima and saddles are r²SCAN+rVV10's. The slab is periodic in its plane, so two bonded atoms may be printed a cell apart.", "the path's start": "Si53 5.94 9.56 11.27; O57 4.85 10.71 11.62; O78 3.44 12.71 12.45; Si81 4.74 11.83 12.78; O85 6.05 12.75 12.91; F111 4.55 11.15 14.19; O112 2.83 9.29 15.43; H113 3.39 8.73 14.86; H114 3.47 9.90 15.81", "the saddle": "Si53 5.91 9.59 11.25; O57 4.78 10.67 11.68; O78 3.42 12.70 12.49; Si81 4.67 11.97 13.21; O85 6.14 12.53 12.90; F111 4.54 12.54 14.71; O112 4.04 10.38 13.78; H113 4.17 10.09 12.70; H114 4.55 9.72 14.28", "the path's end": "Si53 5.89 9.48 11.20; O57 4.64 10.48 11.46; O78 3.40 12.87 12.46; Si81 4.53 12.51 13.54; O85 6.01 12.65 12.93; F111 4.37 13.57 14.70; O112 4.23 11.09 14.27; H113 3.79 10.14 11.16; H114 4.56 10.27 13.87"}, "run_times": ["search for the lowest product with the learned potential PET-MAD and D3(BJ) (114 atoms): 670 s on 16 vCPUs (AMD EPYC).", "search for the step's paths with the learned potential PET-MAD and D3(BJ) (114 atoms): 2,020 s on 16 vCPUs (AMD EPYC).", "starts for a second search with the learned potential PET-MAD and D3(BJ) (114 atoms): 523 s on 8 vCPUs (AMD EPYC).", "searches for saddles and their ends with a learned potential, and not DFT (114 atoms): 77 s on one shared H100.", "single points on a second search's paths with the learned potential PET-MAD and D3(BJ) (114 atoms): 92 s on 4 vCPUs (AMD EPYC).", "first guesses at the step's saddles with the learned potential PET-MAD and D3(BJ) (114 atoms): 401 s on 16 vCPUs (AMD EPYC).", "relaxations with a learned potential, and not DFT (114 atoms): 57 s on one shared H100.", "checks of the proposed structures with the learned potential PET-MAD and D3(BJ) (114 atoms): 28 s on 8 vCPUs (AMD EPYC).", "single points of a molecule or a capped cluster in HSE06-D3(BJ), ωB97M-V, r²SCAN+rVV10, in a triple-zeta basis, in PySCF, 5 runs (3 to 14 atoms): 12 to 100 s each on 8 vCPUs (AMD EPYC, Intel Xeon).", "CCSD(T) of a molecule or a capped cluster in a triple-zeta basis, with MP2 in a quadruple-zeta one, in PySCF, 2 runs (3 to 11 atoms): 6 to 122 s each on 8 vCPUs (AMD EPYC, Intel Xeon).", "CCSD(T) of a molecule or a capped cluster in a triple-zeta basis, with MP2 in a quadruple-zeta one, in PySCF, 3 runs (14 atoms): 129 to 292 s each on 16 vCPUs (AMD EPYC)."]}